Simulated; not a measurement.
{"material": "amorphous SiO₂/largely crystalline HfO₂ with an oxide layer of 75% Ti and 25% Yb", "family": "dipole layers between amorphous silica and largely crystalline hafnia", "design": {"dopant": "Ti", "codopant": "Yb", "share": 25}, "added_cations_1e14_per_cm2": {"Ti": 5.44, "Yb": 1.81}, "method": "Learned potentials made this structure. NEP89 quenched the two films, and PET-MAD relaxed them, and then, with every mass set to 25 u, melted the middle of the stack at 5000 K, held it at 3200 K for 4.5 ps, cooled it to 1400 K in 9 ps and then to 100 K, and relaxed it. r²SCAN in VASP at 420 eV (PAW, Γ point, dipole correction) then relaxed it for up to 12 steps, towards 0.12 eV/Å. Atoms tagged 0 stayed where the potentials put them, and those tagged 2 moved as one body. A threshold shift is the vacuum step of a blank, which is the same stack with a layer of HfO₂, less this stack's. The learned potential is poor for open 4f shells, so it melted Lu in place of Yb, and only the DFT relaxation tells the two apart. There Yb is trivalent, with its 4f electrons held in the core, so their levels are left out of the gap. Our DFT code has no PAW file of Eu, Gd or Yb with 4f in the core, so VASP calculated these cells. The undoped ones are our DFT code's.", "check_against_measurements": "This method missed its check: for six elements, differences between mean shifts were 0.32 V off, where 0.25 was allowed and predicting no change gives 0.44. That supports a large change's direction, and not its size. The other quantities are unchecked. Measured with Ti alone, in other stacks: about +0.25 V for 1 nm of its oxide (Maeng et al., Applied Physics Letters 96, 082905, 2010). No measured shift was compared for Yb.", "limits": "There is no silicon channel, gate metal or fixed charge, and the layer was put at the interface by hand. The potentials have no explicit long-range electrostatics. PET-MAD's energies favour large dipoles more than r²SCAN's do, so it probably exaggerates differences between layers. The slab's free faces can set its gap. The melt's height is fixed by an assumed volume for each oxide, which the added thickness mostly repeats.", "note": "This is one small glass. Its step scatters from glass to glass by 0.6 to 1.2 V, depending on the layer, so only the mean of many is a prediction. A state's shares are of its weight inside VASP's PAW spheres, and another division would give other shares.", "zero_of_the_shifts": "The blank only adds HfO₂ to HfO₂, which should shift nothing, yet its vacuum step lies 0.26 ± 0.05 V from that of the stack with no layer, for an unknown cause. So the zero of these shifts is unsure by about that much, and those from the blank were mostly more negative than the measured ones. This layer's mean shift is negative from the blank and positive from the stack with no layer, so the calculation doesn't show which way it moves a threshold.", "threshold_shift_of_all_cells_V": {"mean": -0.087, "standard_error": 0.07, "cells": 126, "mean_from_the_stack_with_no_layer": 0.182}, "r2SCAN": {"vacuum_step_hafnia_less_silica_eV": -1.477, "slab_gap_eV": 3.363, "highest_filled_state_shares": {"O": 0.92, "Si": 0.0, "Hf": 0.08, "Ti": 0.0, "Yb": 0.0}, "lowest_empty_state_shares": {"O": 0.08, "Si": 0.01, "Hf": 0.02, "Ti": 0.89, "Yb": 0.0}, "threshold_shift_V": -0.149, "largest_force_left_eV_per_angstrom": 0.117, "dopants": {"Ti": {"effective_coordination_number": 4.4, "oxygen_bond_angstrom": 1.887, "share_of_its_oxygens_on_Si": 0.35, "share_of_its_oxygens_on_Hf": 0.54}, "Yb": {"effective_coordination_number": 4.69, "oxygen_bond_angstrom": 2.17, "share_of_its_oxygens_on_Si": 0.22, "share_of_its_oxygens_on_Hf": 0.56}}, "Si_O_Si_bridges": 41, "oxygens_on_one_Si": 14, "O_O_bonds": 0}, "structure_from_the_learned_potentials": {"cell_angstrom": [10.5, 10.5, 29.0], "elements": "O Si O O O O O O O O O O O Si Si Si O O Si Si O O O O Si Si O Si Si O Si O Si O O O O Si O Si Si O O O Si O O O O O Si O O O O O O O Si O Si O Si O O Si Si Si Si O O O O Hf O O O Hf O O O Hf O O Hf O O Hf Hf O O Hf O O O O Hf O O O O Hf Hf O Hf O Hf Hf O Hf O O O Hf O O Hf O O Hf O O O Hf Hf O Hf O O O O Hf Hf O O Hf O O O O O Hf O O O O O O Ti Ti O O Ti O Yb Ti O Ti O Ti O Yb O O O O O", "tags": "10011000111011110011001000001110011011000111110101101001111000011100110012112122211122112221111112212122222121121222112122112111221221122111222111111111111111111111111", "positions_angstrom": [[8.505, 3.434, 11.776], [8.002, 7.991, 6.055], [7.133, 3.147, 7.426], [7.706, 6.871, 9.591], [2.578, 5.845, 11.022], [8.863, 3.274, 5.518], [6.727, 7.056, 5.668], [1.797, 2.548, 8.505], [8.038, 10.481, 10.487], [6.226, 0.803, 12.138], [10.231, 10.215, 11.881], [3.029, 1.208, 6.591], [0.544, 4.148, 12.865], [5.268, 1.912, 12.798], [10.027, 4.032, 11.556], [7.161, 4.639, 15.743], [7.755, 9.486, 5.393], [6.931, 1.698, 5.169], [6.782, 9.983, 11.384], [6.986, 7.616, 16.476], [6.109, 5.636, 7.801], [7.339, 0.576, 7.529], [10.234, 5.591, 11.158], [2.779, 5.827, 8.406], [5.842, 5.8, 6.214], [6.678, 1.872, 8.296], [9.803, 2.257, 7.974], [6.895, 0.259, 5.971], [4.113, 9.387, 9.757], [9.614, 8.622, 9.914], [0.388, 9.316, 13.029], [10.271, 7.116, 8.186], [10.006, 3.238, 6.655], [2.297, 1.453, 15.392], [5.769, 3.283, 12.002], [5.298, 10.439, 5.973], [6.959, 4.6, 10.089], [7.086, 3.31, 10.983], [10.113, 4.796, 7.101], [2.876, 5.554, 6.807], [8.895, 7.682, 8.844], [6.984, 2.135, 9.852], [5.388, 2.193, 14.367], [5.63, 9.376, 10.38], [9.611, 10.126, 10.425], [0.169, 3.017, 10.465], [8.03, 8.326, 7.64], [5.01, 6.212, 10.046], [1.516, 6.285, 6.222], [3.684, 1.559, 12.518], [3.203, 10.5, 12.439], [4.183, 9.732, 8.138], [7.344, 8.965, 12.524], [0.881, 2.665, 6.006], [4.234, 6.1, 6.083], [0.108, 0.545, 9.539], [8.575, 1.598, 17.99], [3.284, 8.02, 9.739], [3.412, 6.43, 9.769], [3.01, 3.944, 6.613], [10.464, 6.344, 6.762], [6.355, 4.455, 5.399], [4.367, 0.51, 7.176], [2.599, 6.104, 13.717], [3.213, 10.239, 10.829], [6.443, 5.894, 9.352], [2.219, 2.569, 6.925], [7.271, 3.165, 5.813], [0.373, 2.095, 9.174], [5.99, 3.828, 16.568], [9.401, 7.14, 5.756], [5.075, 1.674, 8.079], [0.42, 7.125, 20.238], [9.121, 10.022, 23.403], [3.689, 1.907, 20.166], [2.516, 1.058, 18.033], [5.621, 8.558, 22.01], [2.106, 2.989, 18.833], [2.121, 0.781, 21.823], [2.122, 3.306, 22.011], [7.371, 0.815, 23.779], [10.153, 4.819, 17.325], [3.312, 3.575, 14.512], [5.673, 1.858, 18.225], [7.37, 7.439, 22.3], [3.869, 6.066, 23.771], [1.189, 8.315, 16.008], [2.331, 10.148, 16.497], [2.121, 10.023, 23.404], [3.872, 8.874, 23.831], [9.119, 0.775, 21.82], [8.632, 0.51, 19.678], [9.921, 2.115, 14.826], [1.664, 9.221, 18.407], [2.877, 6.432, 17.713], [7.243, 2.132, 20.188], [4.465, 4.98, 17.676], [3.871, 0.816, 23.774], [2.121, 8.556, 22.012], [0.784, 1.722, 19.96], [5.622, 6.032, 21.818], [2.23, 6.237, 19.618], [3.871, 2.191, 22.304], [9.121, 3.301, 22.015], [5.621, 4.775, 23.4], [7.368, 3.625, 23.83], [3.869, 7.442, 22.301], [7.146, 3.326, 18.371], [7.37, 8.873, 23.826], [5.631, 8.376, 19.589], [4.383, 0.353, 16.087], [0.372, 3.622, 23.83], [0.194, 0.117, 16.642], [5.622, 10.024, 23.403], [9.122, 8.552, 22.012], [0.368, 6.064, 23.78], [10.207, 8.733, 17.345], [3.912, 7.381, 20.159], [9.124, 6.025, 21.819], [2.295, 0.105, 19.741], [2.115, 6.03, 21.821], [3.872, 3.625, 23.829], [3.408, 3.339, 17.184], [2.493, 6.766, 15.67], [0.37, 7.436, 22.305], [6.856, 10.436, 14.809], [9.073, 6.414, 19.739], [5.996, 4.818, 18.907], [0.372, 8.872, 23.831], [7.37, 6.066, 23.771], [8.342, 8.538, 16.354], [2.12, 4.774, 23.403], [7.37, 2.188, 22.305], [4.296, 9.97, 19.599], [5.976, 7.938, 17.696], [0.371, 2.187, 22.304], [5.621, 3.308, 22.009], [4.372, 5.846, 15.762], [7.386, 7.396, 20.155], [9.484, 9.381, 19.083], [5.624, 0.782, 21.822], [9.121, 4.773, 23.403], [0.369, 0.813, 23.775], [3.323, 4.547, 19.466], [0.738, 7.784, 12.604], [8.737, 4.615, 18.988], [6.315, 8.0, 15.022], [9.848, 6.776, 17.859], [9.819, 1.712, 16.492], [5.423, 1.064, 19.741], [4.364, 9.685, 13.274], [9.753, 9.347, 14.184], [1.252, 6.069, 12.247], [7.426, 6.074, 16.522], [4.641, 5.007, 13.85], [7.881, 9.154, 14.298], [6.834, 10.1, 19.661], [5.039, 9.553, 14.955], [6.762, 4.878, 14.243], [3.955, 2.242, 15.669], [0.573, 2.938, 17.133], [1.198, 3.35, 14.733], [0.903, 5.31, 15.824], [8.478, 3.836, 16.423], [0.895, 4.717, 18.942], [1.833, 10.105, 13.239], [3.605, 8.582, 15.686]]}, "structure_after_r2SCAN": {"cell_angstrom": [10.5, 10.5, 29.0], "elements": "O Si O O O O O O O O O O O Si Si Si O O Si Si O O O O Si Si O Si Si O Si O Si O O O O Si O Si Si O O O Si O O O O O Si O O O O O O O Si O Si O Si O O Si Si Si Si O O O O Hf O O O Hf O O O Hf O O Hf O O Hf Hf O O Hf O O O O Hf O O O O Hf Hf O Hf O Hf Hf O Hf O O O Hf O O Hf O O Hf O O O Hf Hf O Hf O O O O Hf Hf O O Hf O O O O O Hf O O O O O O Ti Ti O O Ti O Yb Ti O Ti O Ti O Yb O O O O O", "tags": "10011000111011110011001000001110011011000111110101101001111000011100110012112122211122112221111112212122222121121222112122112111221221122111222111111111111111111111111", "positions_angstrom": [[8.508, 3.368, 11.795], [8.002, 7.991, 6.055], [7.133, 3.147, 7.426], [7.714, 6.846, 9.581], [2.603, 5.785, 11.022], [8.863, 3.274, 5.518], [6.727, 7.056, 5.668], [1.797, 2.548, 8.505], [8.074, 10.456, 10.478], [6.252, 0.703, 12.117], [10.28, 10.185, 11.871], [3.029, 1.208, 6.591], [0.57, 4.037, 12.879], [5.307, 1.798, 12.801], [10.04, 3.937, 11.587], [7.169, 4.463, 15.684], [7.755, 9.486, 5.393], [6.931, 1.698, 5.169], [6.816, 9.905, 11.342], [6.992, 7.446, 16.427], [6.109, 5.636, 7.801], [7.339, 0.576, 7.529], [10.236, 5.502, 11.2], [2.779, 5.827, 8.406], [5.842, 5.8, 6.214], [6.678, 1.872, 8.296], [9.803, 2.257, 7.974], [6.895, 0.259, 5.971], [4.133, 9.352, 9.742], [9.622, 8.586, 9.935], [0.414, 9.24, 12.998], [10.271, 7.116, 8.186], [10.006, 3.238, 6.655], [2.35, 1.302, 15.349], [5.775, 3.186, 12.014], [5.298, 10.439, 5.973], [6.969, 4.57, 10.117], [7.093, 3.266, 10.995], [10.113, 4.796, 7.101], [2.876, 5.554, 6.807], [8.895, 7.682, 8.844], [6.99, 2.108, 9.851], [5.472, 1.974, 14.382], [5.661, 9.321, 10.333], [9.648, 10.1, 10.416], [0.171, 2.933, 10.486], [8.03, 8.326, 7.64], [5.017, 6.149, 10.051], [1.516, 6.285, 6.222], [3.721, 1.456, 12.54], [3.233, 10.4, 12.439], [4.183, 9.732, 8.138], [7.359, 8.843, 12.455], [0.881, 2.665, 6.006], [4.234, 6.1, 6.083], [0.134, 0.5, 9.5], [8.569, 1.421, 17.913], [3.318, 7.979, 9.737], [3.428, 6.39, 9.773], [3.01, 3.944, 6.613], [10.464, 6.344, 6.762], [6.355, 4.455, 5.399], [4.367, 0.51, 7.176], [2.593, 5.97, 13.718], [3.235, 10.189, 10.825], [6.456, 5.857, 9.356], [2.219, 2.569, 6.925], [7.271, 3.165, 5.813], [0.38, 2.06, 9.164], [5.998, 3.665, 16.524], [9.401, 7.14, 5.756], [5.075, 1.674, 8.079], [0.41, 6.92, 20.168], [9.116, 9.803, 23.318], [3.685, 1.713, 20.093], [2.486, 0.894, 17.976], [5.616, 8.34, 21.925], [2.101, 2.814, 18.773], [2.116, 0.563, 21.738], [2.117, 3.088, 21.926], [7.367, 0.597, 23.694], [10.16, 4.65, 17.265], [3.403, 3.418, 14.459], [5.678, 1.687, 18.144], [7.365, 7.221, 22.214], [3.864, 5.848, 23.686], [1.196, 8.15, 15.963], [2.326, 9.997, 16.443], [2.117, 9.805, 23.319], [3.867, 8.655, 23.746], [9.114, 0.557, 21.735], [8.621, 0.335, 19.587], [9.993, 1.968, 14.741], [1.666, 9.052, 18.34], [2.881, 6.263, 17.676], [7.247, 1.943, 20.11], [4.463, 4.809, 17.64], [3.866, 0.597, 23.69], [2.116, 8.338, 21.927], [0.788, 1.556, 19.907], [5.617, 5.814, 21.733], [2.226, 6.042, 19.564], [3.866, 1.972, 22.219], [9.116, 3.083, 21.93], [5.616, 4.557, 23.315], [7.363, 3.407, 23.745], [3.865, 7.224, 22.216], [7.157, 3.145, 18.308], [7.365, 8.655, 23.741], [5.627, 8.199, 19.539], [4.397, 0.18, 16.094], [0.368, 3.404, 23.745], [0.213, -0.06, 16.559], [5.617, 9.806, 23.318], [9.118, 8.334, 21.927], [0.364, 5.845, 23.695], [10.226, 8.553, 17.292], [3.913, 7.186, 20.09], [9.12, 5.807, 21.734], [2.295, -0.071, 19.667], [2.11, 5.812, 21.736], [3.867, 3.407, 23.744], [3.398, 3.189, 17.134], [2.501, 6.619, 15.67], [0.366, 7.218, 22.22], [6.89, 10.268, 14.783], [9.061, 6.223, 19.67], [5.993, 4.601, 18.865], [0.367, 8.654, 23.746], [7.366, 5.848, 23.686], [8.354, 8.359, 16.321], [2.116, 4.556, 23.318], [7.365, 1.97, 22.22], [4.285, 9.782, 19.522], [5.98, 7.762, 17.649], [0.367, 1.969, 22.219], [5.616, 3.089, 21.924], [4.377, 5.688, 15.738], [7.38, 7.208, 20.086], [9.512, 9.235, 19.016], [5.619, 0.563, 21.737], [9.116, 4.555, 23.318], [0.364, 0.595, 23.69], [3.316, 4.362, 19.409], [0.774, 7.717, 12.55], [8.745, 4.433, 18.909], [6.315, 7.833, 14.972], [9.847, 6.601, 17.799], [9.83, 1.538, 16.408], [5.423, 0.873, 19.663], [4.39, 9.548, 13.239], [9.771, 9.198, 14.148], [1.267, 5.986, 12.251], [7.426, 5.902, 16.456], [4.64, 4.931, 13.808], [7.902, 8.979, 14.231], [6.835, 9.91, 19.579], [5.053, 9.407, 14.937], [6.749, 4.721, 14.19], [4.025, 2.078, 15.644], [0.576, 2.769, 17.064], [1.28, 3.207, 14.722], [0.944, 5.145, 15.808], [8.496, 3.673, 16.345], [0.903, 4.543, 18.86], [1.864, 10.004, 13.24], [3.606, 8.424, 15.636]]}, "run_times": ["melt and quench of 2 cells with the learned potential PET-MAD, 64 runs (167 atoms): 2,597 to 5,814 s each on 4 vCPUs (AMD EPYC, Intel Xeon).", "r²SCAN relaxation in VASP, 128 runs (167 atoms): 1,083 to 16,173 s each on 16 vCPUs (AMD EPYC, Intel Xeon).", "HSE06 single point in VASP, 4 runs (167 atoms): 1,856 to 2,210 s each on 16 vCPUs (AMD EPYC, Intel Xeon)."]}